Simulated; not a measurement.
{"formula": "Ba3Rh3In", "space_group": "Cmcm", "property": "electric field gradients and quadrupole couplings", "method": {"name": "r²SCAN", "program": "dft", "known_error": "In our tests on 74 crystals, 83 quadrupole couplings of various elements lay typically 10% from the measured ones, and within 25% four times in five, though small ones can be far off."}, "notes": ["The gradients are for atoms at rest. Vzz is the tensor's principal value of largest size. A coupling is the size of eQVzz/h, for the isotope's tabulated quadrupole moment Q (Stone, IAEA, INDC(NDS)-0833, 2021). A site's number counts its element's sites in the structure's order.", "Spin–orbit coupling is left out, which can move the gradients at and beside In. In our tests it moved some heavy elements' by next to nothing, and Bi's in Bi₂Se₃ by over half."], "caution": "Some of these results are doubtful; see the notes after them.", "values": {"sites": {"Ba1": {"Vzz_1e21_V_per_m2": 5.31, "asymmetry": 0.75, "isotope": "137Ba", "quadrupole_coupling_size_MHz": 30.3, "highest_NQR_line_MHz": 16.5}, "Ba2": {"Vzz_1e21_V_per_m2": -11.8, "asymmetry": 0.87, "isotope": "137Ba", "quadrupole_coupling_size_MHz": 67.6, "highest_NQR_line_MHz": 37.8}, "Rh1": {"Vzz_1e21_V_per_m2": 1.28, "asymmetry": 0.44}, "Rh2": {"Vzz_1e21_V_per_m2": 7.94, "asymmetry": 0.95}, "In": {"Vzz_1e21_V_per_m2": 19.8, "asymmetry": 0.7, "Vzz_axis": "at 89° to its shortest bond (to Rh)", "isotope": "115In", "quadrupole_coupling_size_MHz": 369, "highest_NQR_line_MHz": 59.0}}}, "structure": {"cell": {"a": 4.526, "b": 11.669, "c": 14.557}, "sites": [["Ba", "4c", 0, -0.0022, 0.25], ["Ba", "8f", 0, 0.2824, 0.6093], ["Rh", "4c", 0, 0.3205, 0.25], ["Rh", "8f", 0, 0.4313, 0.0881], ["In", "4a", 0, 0, 0]], "relaxed_in": "r²SCAN", "starting_structure": "a calculated one from the Alexandria database"}, "ground_state": {"method": "r²SCAN", "program": "dft", "energy_above_hull_meV_per_atom": 7, "magnetic_order": "none"}, "notes_on_the_results": {"notes": ["By Löwdin's projections, In's p orbital along the axis of Vzz holds 0.58 electrons, and the two across it 0.71 each on average. These counts move charge from anions to cations, so they compare only between sites with like neighbours, and to about 0.03 electron. In our tests an imbalance of under 0.2 electron followed the gradient poorly.", "At Ba1, Ba2, Rh1 and Rh2, a coarser mesh of k-points may change the gradient by up to a quarter, or by 0.04 × 10²¹ V/m² where it is small.", "Where the asymmetry is near 1, Vzz's sign and axis say little."]}, "run_times": {"this_property": ["r²SCAN single point with electric field gradients, 2 runs (14 atoms): 18 s (288 k-points) and 24 s (480 k-points) on 16 vCPUs (AMD EPYC).", "r²SCAN single point (14 atoms, 288 k-points): 24 s on 16 vCPUs (AMD EPYC).", "Together these used 18 vCPU-minutes."]}}